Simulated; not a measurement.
{"series": "on hydroxylated anatase TiO₂(001), with 4.7 terminal OH per nm²: MMe₃ binds at O–H and loses Me as CH₄", "what_changes": "the central atom M", "about": "These values are gathered from the members' own records, and the series may have further members that aren't given here. A pair of members is compared in the methods that have both. The methods disagree on it if two put it in opposite orders, each by more than any stated margin, and it's otherwise too close to tell if one is within that margin. Signs are counted likewise. A percentage is null where the mean size is within the margin. Agreement between methods doesn't show that they're right.", "quantities": [{"quantity": "the barrier from the lowest earlier minimum on the surface to the saddle, in eV", "methods_and_checks": ["Plane-wave PAW DFT on slabs in the DFT code, with no zero-point terms. A learned potential proposed the structures, r²SCAN+rVV10 converged them, and any other method is a single point on those. This sort of step missed our check against measurements. Against 4 measured apparent activation energies, of silanes with silica's OH and of water with Al–CH₃, with zero-point terms added, r²SCAN+rVV10 was off by 0.27 eV on average (31% of their mean size), and too low in 2. On the same structures the error was 0.26 eV (30%) in HSE06-D3(BJ), 0.28 eV (33%) in rev-vdW-DF2, 0.48 eV (56%) in RPBE. Of 5 differences over 0.3 eV between those cases, r²SCAN+rVV10 had the right sign in 3, and was off by 0.45 eV (55%) on average. One reference was measured in supercritical CO₂, and one is our slope through two measured rates. No barrier of a metal precursor, or on a nitride, was checked. As a rough test of energies, one molecule's ligand exchanges in r²SCAN+rVV10 released this share of a whole cycle's measured heat, which includes the film's condensation: 72% for Al₂O₃. RPBE has no dispersion term, so can put a state that dispersion binds, as it does a large adsorbed molecule, far too high. The methods' agreement is therefore also counted without it."], "members": [{"member": "Al (monomer)", "note": "Its own record lists a doubt.", "r²SCAN+rVV10": 0.35, "HSE06-D3(BJ)": 0.42, "rev-vdW-DF2": 0.32, "RPBE": 0.36}, {"member": "Ga", "r²SCAN+rVV10": 0.49, "HSE06-D3(BJ)": 0.58, "rev-vdW-DF2": 0.45, "RPBE": 0.54, "ωB97M-V": 0.75}, {"member": "In", "note": "Its own record lists a doubt.", "r²SCAN+rVV10": 0.37, "HSE06-D3(BJ)": 0.48, "rev-vdW-DF2": 0.32, "RPBE": 0.4, "ωB97M-V": 0.65}], "agreement": {"margin": 0.03, "all methods but RPBE": {"on_each_member's_sign": {"agree": 3, "disagree": 0}, "on_each_pair's_order": {"agree": 2, "disagree": 0, "too_close_to_tell": 1}}, "all methods": {"on_each_member's_sign": {"agree": 3, "disagree": 0}, "on_each_pair's_order": {"agree": 2, "disagree": 0, "too_close_to_tell": 1}}, "HSE06-D3(BJ) against r²SCAN+rVV10": {"on_each_member's_sign": {"agree": 3, "disagree": 0}, "on_each_pair's_order": {"agree": 2, "disagree": 0, "too_close_to_tell": 1}, "mean_difference": 0.09, "mean_absolute_difference_as_percent_of_the_mean_size": 22.3, "mean_absolute_difference_in_changes_between_members_as_percent_of_their_mean_size": 28.6}, "rev-vdW-DF2 against r²SCAN+rVV10": {"on_each_member's_sign": {"agree": 3, "disagree": 0}, "on_each_pair's_order": {"agree": 2, "disagree": 0, "too_close_to_tell": 1}, "mean_difference": -0.04, "mean_absolute_difference_as_percent_of_the_mean_size": 9.9, "mean_absolute_difference_in_changes_between_members_as_percent_of_their_mean_size": 14.3}, "ωB97M-V against r²SCAN+rVV10": {"on_each_member's_sign": {"agree": 2, "disagree": 0}, "on_each_pair's_order": {"agree": 1, "disagree": 0}, "mean_difference": 0.27, "mean_absolute_difference_as_percent_of_the_mean_size": 62.8, "mean_absolute_difference_in_changes_between_members_as_percent_of_their_mean_size": 16.7}, "RPBE against r²SCAN+rVV10": {"on_each_member's_sign": {"agree": 3, "disagree": 0}, "on_each_pair's_order": {"agree": 2, "disagree": 0, "too_close_to_tell": 1}, "mean_difference": 0.03, "mean_absolute_difference_as_percent_of_the_mean_size": 7.4, "mean_absolute_difference_in_changes_between_members_as_percent_of_their_mean_size": 28.6}}}, {"quantity": "the largest rise on the whole way from the reactants to the products, any desorption included, in eV", "methods_and_checks": ["Plane-wave PAW DFT on slabs in the DFT code, with no zero-point terms. A learned potential proposed the structures, r²SCAN+rVV10 converged them, and any other method is a single point on those. This sort of step missed our check against measurements. Against 4 measured apparent activation energies, of silanes with silica's OH and of water with Al–CH₃, with zero-point terms added, r²SCAN+rVV10 was off by 0.27 eV on average (31% of their mean size), and too low in 2. On the same structures the error was 0.26 eV (30%) in HSE06-D3(BJ), 0.28 eV (33%) in rev-vdW-DF2, 0.48 eV (56%) in RPBE. Of 5 differences over 0.3 eV between those cases, r²SCAN+rVV10 had the right sign in 3, and was off by 0.45 eV (55%) on average. One reference was measured in supercritical CO₂, and one is our slope through two measured rates. No barrier of a metal precursor, or on a nitride, was checked. As a rough test of energies, one molecule's ligand exchanges in r²SCAN+rVV10 released this share of a whole cycle's measured heat, which includes the film's condensation: 72% for Al₂O₃. RPBE has no dispersion term, so can put a state that dispersion binds, as it does a large adsorbed molecule, far too high. The methods' agreement is therefore also counted without it."], "members": [{"member": "Al (monomer)", "note": "Its own record lists a doubt.", "r²SCAN+rVV10": 0.35, "HSE06-D3(BJ)": 0.42, "rev-vdW-DF2": 0.32, "RPBE": 0.36}, {"member": "Ga", "r²SCAN+rVV10": 0.49, "HSE06-D3(BJ)": 0.58, "rev-vdW-DF2": 0.45, "RPBE": 0.54, "ωB97M-V": 0.75}, {"member": "In", "note": "Its own record lists a doubt.", "r²SCAN+rVV10": 0.37, "HSE06-D3(BJ)": 0.48, "rev-vdW-DF2": 0.32, "RPBE": 0.4, "ωB97M-V": 0.65}], "agreement": {"margin": 0.03, "all methods but RPBE": {"on_each_member's_sign": {"agree": 3, "disagree": 0}, "on_each_pair's_order": {"agree": 2, "disagree": 0, "too_close_to_tell": 1}}, "all methods": {"on_each_member's_sign": {"agree": 3, "disagree": 0}, "on_each_pair's_order": {"agree": 2, "disagree": 0, "too_close_to_tell": 1}}, "HSE06-D3(BJ) against r²SCAN+rVV10": {"on_each_member's_sign": {"agree": 3, "disagree": 0}, "on_each_pair's_order": {"agree": 2, "disagree": 0, "too_close_to_tell": 1}, "mean_difference": 0.09, "mean_absolute_difference_as_percent_of_the_mean_size": 22.3, "mean_absolute_difference_in_changes_between_members_as_percent_of_their_mean_size": 28.6}, "rev-vdW-DF2 against r²SCAN+rVV10": {"on_each_member's_sign": {"agree": 3, "disagree": 0}, "on_each_pair's_order": {"agree": 2, "disagree": 0, "too_close_to_tell": 1}, "mean_difference": -0.04, "mean_absolute_difference_as_percent_of_the_mean_size": 9.9, "mean_absolute_difference_in_changes_between_members_as_percent_of_their_mean_size": 14.3}, "ωB97M-V against r²SCAN+rVV10": {"on_each_member's_sign": {"agree": 2, "disagree": 0}, "on_each_pair's_order": {"agree": 1, "disagree": 0}, "mean_difference": 0.27, "mean_absolute_difference_as_percent_of_the_mean_size": 62.8, "mean_absolute_difference_in_changes_between_members_as_percent_of_their_mean_size": 16.7}, "RPBE against r²SCAN+rVV10": {"on_each_member's_sign": {"agree": 3, "disagree": 0}, "on_each_pair's_order": {"agree": 2, "disagree": 0, "too_close_to_tell": 1}, "mean_difference": 0.03, "mean_absolute_difference_as_percent_of_the_mean_size": 7.4, "mean_absolute_difference_in_changes_between_members_as_percent_of_their_mean_size": 28.6}}}, {"quantity": "the saddle's energy from the gas, in eV", "methods_and_checks": ["Plane-wave PAW DFT on slabs in the DFT code, with no zero-point terms. A learned potential proposed the structures, r²SCAN+rVV10 converged them, and any other method is a single point on those. This sort of step missed our check against measurements. Against 4 measured apparent activation energies, of silanes with silica's OH and of water with Al–CH₃, with zero-point terms added, r²SCAN+rVV10 was off by 0.27 eV on average (31% of their mean size), and too low in 2. On the same structures the error was 0.26 eV (30%) in HSE06-D3(BJ), 0.28 eV (33%) in rev-vdW-DF2, 0.48 eV (56%) in RPBE. Of 5 differences over 0.3 eV between those cases, r²SCAN+rVV10 had the right sign in 3, and was off by 0.45 eV (55%) on average. One reference was measured in supercritical CO₂, and one is our slope through two measured rates. No barrier of a metal precursor, or on a nitride, was checked. As a rough test of energies, one molecule's ligand exchanges in r²SCAN+rVV10 released this share of a whole cycle's measured heat, which includes the film's condensation: 72% for Al₂O₃. RPBE has no dispersion term, so can put a state that dispersion binds, as it does a large adsorbed molecule, far too high. The methods' agreement is therefore also counted without it."], "members": [{"member": "Al (monomer)", "note": "Its own record lists a doubt.", "r²SCAN+rVV10": -1.04, "HSE06-D3(BJ)": -1.06, "rev-vdW-DF2": -0.86, "RPBE": -0.05}, {"member": "Ga", "r²SCAN+rVV10": -0.45, "HSE06-D3(BJ)": -0.43, "rev-vdW-DF2": -0.28, "RPBE": 0.55, "ωB97M-V": -0.16}, {"member": "In", "note": "Its own record lists a doubt.", "r²SCAN+rVV10": -0.6, "HSE06-D3(BJ)": -0.58, "rev-vdW-DF2": -0.44, "RPBE": 0.37, "ωB97M-V": -0.32}], "agreement": {"margin": 0.03, "all methods but RPBE": {"on_each_member's_sign": {"agree": 3, "disagree": 0}, "on_each_pair's_order": {"agree": 3, "disagree": 0}}, "all methods": {"on_each_member's_sign": {"agree": 1, "disagree": 2}, "on_each_pair's_order": {"agree": 3, "disagree": 0}}, "HSE06-D3(BJ) against r²SCAN+rVV10": {"on_each_member's_sign": {"agree": 3, "disagree": 0}, "on_each_pair's_order": {"agree": 3, "disagree": 0}, "mean_difference": 0.00667, "mean_absolute_difference_as_percent_of_the_mean_size": 2.9, "mean_absolute_difference_in_changes_between_members_as_percent_of_their_mean_size": 6.8}, "rev-vdW-DF2 against r²SCAN+rVV10": {"on_each_member's_sign": {"agree": 3, "disagree": 0}, "on_each_pair's_order": {"agree": 3, "disagree": 0}, "mean_difference": 0.17, "mean_absolute_difference_as_percent_of_the_mean_size": 24.4, "mean_absolute_difference_in_changes_between_members_as_percent_of_their_mean_size": 3.4}, "ωB97M-V against r²SCAN+rVV10": {"on_each_member's_sign": {"agree": 2, "disagree": 0}, "on_each_pair's_order": {"agree": 1, "disagree": 0}, "mean_difference": 0.285, "mean_absolute_difference_as_percent_of_the_mean_size": 54.3, "mean_absolute_difference_in_changes_between_members_as_percent_of_their_mean_size": 6.7}, "RPBE against r²SCAN+rVV10": {"on_each_member's_sign": {"agree": 1, "disagree": 2}, "on_each_pair's_order": {"agree": 3, "disagree": 0}, "mean_difference": 0.987, "mean_absolute_difference_as_percent_of_the_mean_size": 141.6, "mean_absolute_difference_in_changes_between_members_as_percent_of_their_mean_size": 5.1}}}, {"quantity": "the adsorption energy, in eV", "methods_and_checks": ["Plane-wave PAW DFT on slabs in the DFT code, with no zero-point terms. A learned potential proposed the structures, r²SCAN+rVV10 converged them, and any other method is a single point on those. This sort of step missed our check against measurements. Against 4 measured apparent activation energies, of silanes with silica's OH and of water with Al–CH₃, with zero-point terms added, r²SCAN+rVV10 was off by 0.27 eV on average (31% of their mean size), and too low in 2. On the same structures the error was 0.26 eV (30%) in HSE06-D3(BJ), 0.28 eV (33%) in rev-vdW-DF2, 0.48 eV (56%) in RPBE. Of 5 differences over 0.3 eV between those cases, r²SCAN+rVV10 had the right sign in 3, and was off by 0.45 eV (55%) on average. One reference was measured in supercritical CO₂, and one is our slope through two measured rates. No barrier of a metal precursor, or on a nitride, was checked. As a rough test of energies, one molecule's ligand exchanges in r²SCAN+rVV10 released this share of a whole cycle's measured heat, which includes the film's condensation: 72% for Al₂O₃. RPBE has no dispersion term, so can put a state that dispersion binds, as it does a large adsorbed molecule, far too high. The methods' agreement is therefore also counted without it."], "members": [{"member": "Al (monomer)", "note": "Its own record lists a doubt.", "r²SCAN+rVV10": -1.4, "HSE06-D3(BJ)": -1.48, "rev-vdW-DF2": -1.18, "RPBE": -0.42}, {"member": "Ga", "r²SCAN+rVV10": -0.94, "HSE06-D3(BJ)": -1.01, "rev-vdW-DF2": -0.73, "RPBE": 0.01, "ωB97M-V": -0.91}, {"member": "In", "note": "Its own record lists a doubt.", "r²SCAN+rVV10": -0.98, "HSE06-D3(BJ)": -1.06, "rev-vdW-DF2": -0.77, "RPBE": -0.03, "ωB97M-V": -0.96}], "agreement": {"margin": 0.03, "all methods but RPBE": {"on_each_member's_sign": {"agree": 3, "disagree": 0}, "on_each_pair's_order": {"agree": 3, "disagree": 0}}, "all methods": {"on_each_member's_sign": {"agree": 1, "disagree": 0, "too_close_to_tell": 2}, "on_each_pair's_order": {"agree": 3, "disagree": 0}}, "HSE06-D3(BJ) against r²SCAN+rVV10": {"on_each_member's_sign": {"agree": 3, "disagree": 0}, "on_each_pair's_order": {"agree": 3, "disagree": 0}, "mean_difference": -0.0767, "mean_absolute_difference_as_percent_of_the_mean_size": 6.9, "mean_absolute_difference_in_changes_between_members_as_percent_of_their_mean_size": 2.2}, "rev-vdW-DF2 against r²SCAN+rVV10": {"on_each_member's_sign": {"agree": 3, "disagree": 0}, "on_each_pair's_order": {"agree": 3, "disagree": 0}, "mean_difference": 0.213, "mean_absolute_difference_as_percent_of_the_mean_size": 19.3, "mean_absolute_difference_in_changes_between_members_as_percent_of_their_mean_size": 2.2}, "ωB97M-V against r²SCAN+rVV10": {"on_each_member's_sign": {"agree": 2, "disagree": 0}, "on_each_pair's_order": {"agree": 1, "disagree": 0}, "mean_difference": 0.025, "mean_absolute_difference_as_percent_of_the_mean_size": 2.6, "mean_absolute_difference_in_changes_between_members_as_percent_of_their_mean_size": 25.0}, "RPBE against r²SCAN+rVV10": {"on_each_member's_sign": {"agree": 1, "disagree": 0, "too_close_to_tell": 2}, "on_each_pair's_order": {"agree": 3, "disagree": 0}, "mean_difference": 0.96, "mean_absolute_difference_as_percent_of_the_mean_size": 86.7, "mean_absolute_difference_in_changes_between_members_as_percent_of_their_mean_size": 6.5}}}, {"quantity": "the reaction energy, in eV", "methods_and_checks": ["Plane-wave PAW DFT on slabs in the DFT code, with no zero-point terms. A learned potential proposed the structures, r²SCAN+rVV10 converged them, and any other method is a single point on those. This sort of step missed our check against measurements. Against 4 measured apparent activation energies, of silanes with silica's OH and of water with Al–CH₃, with zero-point terms added, r²SCAN+rVV10 was off by 0.27 eV on average (31% of their mean size), and too low in 2. On the same structures the error was 0.26 eV (30%) in HSE06-D3(BJ), 0.28 eV (33%) in rev-vdW-DF2, 0.48 eV (56%) in RPBE. Of 5 differences over 0.3 eV between those cases, r²SCAN+rVV10 had the right sign in 3, and was off by 0.45 eV (55%) on average. One reference was measured in supercritical CO₂, and one is our slope through two measured rates. No barrier of a metal precursor, or on a nitride, was checked. As a rough test of energies, one molecule's ligand exchanges in r²SCAN+rVV10 released this share of a whole cycle's measured heat, which includes the film's condensation: 72% for Al₂O₃. RPBE has no dispersion term, so can put a state that dispersion binds, as it does a large adsorbed molecule, far too high. The methods' agreement is therefore also counted without it."], "members": [{"member": "Al (monomer)", "note": "Its own record lists a doubt.", "r²SCAN+rVV10": -3.01, "HSE06-D3(BJ)": -2.97, "rev-vdW-DF2": -2.76, "RPBE": -2.12}, {"member": "Ga", "r²SCAN+rVV10": -2.17, "HSE06-D3(BJ)": -2.11, "rev-vdW-DF2": -1.97, "RPBE": -1.34, "ωB97M-V": -2.08}, {"member": "In", "note": "Its own record lists a doubt.", "r²SCAN+rVV10": -2.4, "HSE06-D3(BJ)": -2.34, "rev-vdW-DF2": -2.19, "RPBE": -1.55, "ωB97M-V": -2.27}], "agreement": {"margin": 0.03, "all methods but RPBE": {"on_each_member's_sign": {"agree": 3, "disagree": 0}, "on_each_pair's_order": {"agree": 3, "disagree": 0}}, "all methods": {"on_each_member's_sign": {"agree": 3, "disagree": 0}, "on_each_pair's_order": {"agree": 3, "disagree": 0}}, "HSE06-D3(BJ) against r²SCAN+rVV10": {"on_each_member's_sign": {"agree": 3, "disagree": 0}, "on_each_pair's_order": {"agree": 3, "disagree": 0}, "mean_difference": 0.0533, "mean_absolute_difference_as_percent_of_the_mean_size": 2.1, "mean_absolute_difference_in_changes_between_members_as_percent_of_their_mean_size": 2.4}, "rev-vdW-DF2 against r²SCAN+rVV10": {"on_each_member's_sign": {"agree": 3, "disagree": 0}, "on_each_pair's_order": {"agree": 3, "disagree": 0}, "mean_difference": 0.22, "mean_absolute_difference_as_percent_of_the_mean_size": 8.7, "mean_absolute_difference_in_changes_between_members_as_percent_of_their_mean_size": 6.0}, "ωB97M-V against r²SCAN+rVV10": {"on_each_member's_sign": {"agree": 2, "disagree": 0}, "on_each_pair's_order": {"agree": 1, "disagree": 0}, "mean_difference": 0.11, "mean_absolute_difference_as_percent_of_the_mean_size": 4.8, "mean_absolute_difference_in_changes_between_members_as_percent_of_their_mean_size": 17.4}, "RPBE against r²SCAN+rVV10": {"on_each_member's_sign": {"agree": 3, "disagree": 0}, "on_each_pair's_order": {"agree": 3, "disagree": 0}, "mean_difference": 0.857, "mean_absolute_difference_as_percent_of_the_mean_size": 33.9, "mean_absolute_difference_in_changes_between_members_as_percent_of_their_mean_size": 7.1}}}]}